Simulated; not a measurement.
{"formula": "Ag2PbIrBr8", "space_group": "P2/m", "property": "magnetic ground state among collinear orders", "method": {"name": "r²SCAN+rVV10", "program": "dft", "known_error": "On oxides and halides that come out as metals without a U in our tests, it told rightly whether a magnet has a net moment or is an antiferromagnet in 25 of 44, and gave moments to 32 of 38 that have no magnetic order. Its competing phases and elements may have used any of our builds. Put on one zero, their energies agreed within 0.13 meV per atom in nine of ten, but about one magnetic run in fifty ended in another state."}, "notes": ["The moments are spins alone, and a site's is that within a sphere whose radius is about 0.4 of its atom's shortest bond.", "A label such as Br1 counts that element's sites, in the structure's order.", "The values with spin–orbit coupling rest on a further run, with no atom moved and the spins started along c. All the others leave it out.", "Without a U, r²SCAN+rVV10 can turn an insulating oxide or halide with moments into a metal.", "r²SCAN+rVV10 can give a metal moments that are too large, or that the real one lacks, and can choose the wrong order."], "caution": "Some of these results are doubtful; see the notes after them.", "values": {"magnetic_order": "ferromagnetic", "kind_of_order_is_decided_in_this_method": false, "net_moment_μB_per_formula_unit": 0.37, "magnetisation_T": 0.013, "site_moments_μB": {"Ag": 0.04, "Ir": 0.08, "Br1": 0.03, "Br2": 0.03}, "spin_polarisation_at_fermi_level_percent": -12, "with_spin_orbit": {"net_spin_moment_μB_per_formula_unit": 0.0}, "without_it_on_the_same_k_points": {"net_spin_moment_μB_per_formula_unit": 0.42}, "list_of_orders": [{"order": "parallel spins", "energy_meV_per_magnetic_atom": 0}, {"order": "no moments", "energy_meV_per_magnetic_atom": 1.8}]}, "structure": {"cell": {"a": 6.376, "b": 8.249, "c": 6.866, "beta": 111.69}, "sites": [["Ag", "2i", 0, 0.2444, 0], ["Pb", "1c", 0, 0, 0.5], ["Ir", "1f", 0, 0.5, 0.5], ["Br", "2m", 0.2754, 0, 0.2254], ["Br", "2n", 0.219, 0.5, 0.2703], ["Br", "4o", 0.2618, 0.2924, 0.7287]], "relaxed_in": "r²SCAN+rVV10", "starting_structure": "a calculated one from the Alexandria database"}, "ground_state": {"method": "r²SCAN+rVV10", "program": "dft", "energy_above_hull_meV_per_atom": 25}, "notes_on_the_results": {"notes": ["By their coarse meshes of k-points, the list's energies can be several meV off.", "The polarisation is averaged over about 0.1 eV, and is negative since it favours the minority spin.", "The magnetic order is undecided, since the lowest states are too close to rank with confidence. One of them has no moments, and the values are for another.", "No state is clearly lower than this one, of those found from seven collinear starts. The list's distances and energies, per Ir, are from rougher runs with fewer k-points, on the structure relaxed from parallel spins. With the full k-points, and relaxed only where that promised a gain, the best other state lies 0.6 meV per Ir higher. One rougher run, whose opposed spins are slight within the atomic spheres, ended 1.0 meV per Ir above parallel spins, and isn't counted among the other states.", "The ground state's Fermi level lies about 0.2 eV below a gap of about 1.4 eV, with 1 hole between them for every 12 atoms. It isn't a half-metal: the majority spin has a gap of 1.50 eV, but the Fermi level lies 0.15 eV below it.", "Its states at the Fermi level have no value with spin–orbit coupling, since the ground state and the further runs with it and without it don't all have the same net moment, which may or may not be the coupling's doing.", "The moments vanish in a run with spin–orbit coupling, so the magnetic order that is given may exist only without it."]}}